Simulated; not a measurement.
{"formula": "Pd3BiTe", "space_group": "P2/m", "property": "orbital make-up of the electronic states", "method": {"name": "r²SCAN, with Löwdin's projections of the states", "program": "our DFT code", "known_error": "In our tests on 61 crystals, our DFT code and VASP agreed within 0.05 eV on a centre and 1 point on a share nine times in ten, but another choice of orbitals often changes a share by 10 to 60% of itself, and typically moves a centre by 0.1 eV, or by 0.3 for an early metal's d and 0.7 for a metal's p."}, "notes": ["Our DFT code projects the states on free atoms' orbitals, made orthogonal by Löwdin's method, and our own script averages over energy, so counts and shares are approximate.", "A shell's centre is the mean energy of the middle 80% of its filled states, over all its element's atoms, and its marks are the means around their 10% and 90% points. Its count includes its share of the bonds, so a formally empty shell has one too.", "Energies are from the Fermi level, and states are counted down to −12 eV, or −17 for Bi 6s, Bi 6p, Te 5s and Te 5p. A shell may have gaps between its marks, so its centre is a mean and needn't be a level. Weight in a distant band can pull a mark far out, and the centre too.", "Densities of states are of both spins, and are converged to about 5%, except beside narrow peaks and in dips. Those at the Fermi level are averaged over about 0.1 eV, so beside a steep edge they take in its tail.", "The rest of the states lies in shells that aren't named, such as most elements' outer s, or in no orbital, as between the atoms. Most metals' empty p shells aren't projected on, so their neighbours' counts and shares take in part of that weight.", "These states are calculated without spin–orbit coupling, which would split Bi 6p and Te 5p."], "structure": {"cell": {"a": 5.862, "b": 5.739, "c": 6.546, "beta": 97.68}, "sites": [["Pd", "2i", 0, 0.2512, 0], ["Pd", "2j", 0.5, 0.2574, 0], ["Pd", "2m", 0.3001, 0, 0.3121], ["Bi", "2m", 0.2166, 0, 0.7146], ["Te", "2n", 0.2864, 0.5, 0.2791]], "relaxed_in": "r²SCAN", "starting_structure": "a calculated one from the Alexandria database"}, "values": {"filled_shells": {"Pd 4d": {"electrons_per_atom": 9.3, "centre_eV": -3.05, "lower_mark_eV": -4.9, "upper_mark_eV": -1.4}, "Bi 6s": {"electrons_per_atom": 1.8, "centre_eV": -11.3, "lower_mark_eV": -12.2, "upper_mark_eV": -4.7}, "Bi 6p": {"electrons_per_atom": 3.0, "centre_eV": -3.58, "lower_mark_eV": -5.7, "upper_mark_eV": -0.5}, "Te 5s": {"electrons_per_atom": 1.8, "centre_eV": -11.88, "lower_mark_eV": -12.7, "upper_mark_eV": -5.9}, "Te 5p": {"electrons_per_atom": 4.1, "centre_eV": -3.74, "lower_mark_eV": -5.8, "upper_mark_eV": -0.5}}, "states_at_the_fermi_level_per_eV_per_atom": 0.58, "mean_states_per_eV_per_atom_in_ranges_from_the_fermi_level": {"−1.5 to 0 eV": 0.58, "−0.3 to 0 eV": 0.7, "0 to 0.3 eV": 0.56, "0 to 1.5 eV": 0.48}, "shares_at_the_fermi_level_percent": {"Pd 4d": 41, "Te 5p": 25, "Bi 6p": 23, "Bi 6s": 1, "Te 5s": 1, "the rest": 8}, "states_at_the_fermi_level_per_eV_per_atom_of_its_element": {"Pd 4d": 0.4, "Bi 6s": 0.043, "Bi 6p": 0.68, "Te 5s": 0.038, "Te 5p": 0.73}}, "ground_state": {"method": "r²SCAN", "program": "our DFT code", "energy_above_hull_meV_per_atom": 91, "magnetic_order": "none"}, "notes_on_the_results": {"notes": ["Within 1.5 eV of the Fermi level the density of states, per eV and atom and averaged over about 0.1 eV, is highest (1.12) at the lower end of that range. Within 1.5 eV of the Fermi level it is lowest (0.33) at the upper end of that range."]}, "run_times": {"this_property": ["Our DFT code, r²SCAN single point with density of states (10 atoms, 6×6×6 k-mesh, 1,440-point k-mesh for the density of states): 80 s on 16 vCPUs (Intel Xeon)."]}}